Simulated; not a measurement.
{"formula": "NbPd9Sn2", "space_group": "P4/mmm", "property": "relaxed structure and formation energy", "method": {"name": "r²SCAN", "program": "dft", "known_error": "On alloys and other crystals with few anions or none in our tests, it missed measured formation enthalpies by 0.05 eV per atom and volumes by 1.5% on average. Its competing phases and elements may have used any of our builds. Put on one zero, their energies agreed within 0.13 meV per atom in nine of ten, but about one magnetic run in fifty ended in another state."}, "notes": ["A learned potential took the relaxation's first steps, and DFT finished it. No distortion of lower symmetry was looked for, except any that an order of spins or orbitals brings, so the crystal may be unstable against one.", "The values with spin–orbit coupling rest on a further run, with no atom moved. All the others leave it out.", "The hull is built from a list of measured and predicted phases of these elements, in the same method. Most of those were relaxed by a learned potential and then loosely by DFT, which in a few left the potential's cell as it was.", "In our tests the cohesive energies of 22 transition metals missed by 0.4 eV per atom on average, and a compound carries its elements' errors in proportion.", "The states at the Fermi level are averaged over about 0.1 eV.", "A label such as Pd1 counts that element's sites, in the structure's order.", "The formation energy is relative to bcc Nb, fcc Pd (ferromagnetic in r²SCAN, unlike the real metal; the moments lower that metal by about 10 meV per Pd atom) and grey Sn.", "Our list of phases has no other structure of this formula, so none was compared.", "r²SCAN puts grey tin, the reference for Sn, about 0.1 eV per atom too far below white tin, the metal (against the real difference in Mehl et al., arXiv:2010.07168). So a metal's formation energy can be about 0.1 eV too high for each Sn atom, as our fit to measured intermetallics also finds, with a wide scatter. That changes its energy above the hull only where elemental Sn is a competing phase."], "values": {"formation_energy_eV_per_atom": -0.474, "energy_above_hull_meV_per_atom": 7, "cohesive_energy_eV_per_atom": 4.63, "band_gap_eV": 0.0, "states_at_fermi_level_per_eV_per_atom": 0.32, "unenhanced_sommerfeld_coefficient_mJ_per_K2_per_mol_of_atoms": 0.76, "density_g_per_cm3": 11.3, "volume_Å3_per_atom": 15.77, "magnetic_order": "none", "formation_energy_with_spin_orbit_eV_per_atom": -0.47, "band_gap_with_spin_orbit_eV": 0.0, "states_at_fermi_level_with_spin_orbit_per_eV_per_atom": 0.33, "dimensions_of_bonding": 3, "is_polar": false, "nearest_neighbours_Å": {"Nb–Pd": 2.75, "Pd–Pd": 2.75, "Pd–Sn": 2.8}, "neighbours": {"Nb": "12 Pd (8 at 2.75 and 4 at 2.81 Å) [cuboctahedron]", "Pd1": "8 Pd at 2.75 Å and 4 Nb at 2.81 Å [cuboctahedron]", "Pd2": "4 Sn at 2.80 Å and 8 Pd (4 at 2.81 and 4 at 2.85 Å) [cuboctahedron]", "Pd3": "4 Sn at 2.81 Å and 8 Pd at 2.85 Å [cuboctahedron]", "Pd4": "2 Nb at 2.75 Å, 8 Pd (2 at 2.75, 4 at 2.81 and 2 at 2.85 Å) and 2 Sn at 2.90 Å [cuboctahedron]", "Sn": "12 Pd (4 at 2.80, 4 at 2.81 and 4 at 2.90 Å) [cuboctahedron]"}, "shortest_distances_of_other_pairs_Å": {"Sn–Sn": 3.95, "Nb–Nb": 3.98}, "lowest_mixture_of_other_formulas": [{"formula": "Pd3Sn", "space_group": "Pm-3m", "share_of_atoms": 0.667, "formation_energy_eV_per_atom": -0.5, "structure_is_from": "the Materials Project"}, {"formula": "NbPd3", "space_group": "Pmmn", "share_of_atoms": 0.333, "formation_energy_eV_per_atom": -0.442, "structure_is_from": "the Materials Project"}], "energy_above_that_mixture_meV_per_atom": 7}, "structure": {"cell": {"a": 3.975, "c": 11.977}, "sites": [["Nb", "1a", 0, 0, 0], ["Pd", "1c", 0.5, 0.5, 0], ["Pd", "2e", 0, 0.5, 0.5], ["Pd", "2h", 0.5, 0.5, 0.3291], ["Pd", "4i", 0, 0.5, 0.1586], ["Sn", "2g", 0, 0, 0.335]], "relaxed_in": "r²SCAN", "before_relaxation": {"source": "a calculated one from the Alexandria database", "space_group": "P4/mmm", "cell": {"a": 4.01, "c": 12.109}, "sites": [["Nb", "1a", 0, 0, 0], ["Pd", "1c", 0.5, 0.5, 0], ["Pd", "2e", 0, 0.5, 0.5], ["Pd", "2h", 0.5, 0.5, 0.3289], ["Pd", "4i", 0, 0.5, 0.1587], ["Sn", "2g", 0, 0, 0.3354]]}}, "notes_on_the_results": {"notes": ["The relaxed crystal is itself among the listed phases, one from Alexandria.", "No lower state came from starting with parallel or opposed spins."]}, "run_times": {"relaxation_and_ground_state": ["The learned potential PET-MAD, first guess at the structure, which DFT may not use (12 atoms): 13 s on 4 vCPUs (AMD EPYC).", "r²SCAN single point, 9 runs: from 7 s (12 atoms, 200 k-points, light settings) to 94 s (12 atoms, 486 k-points) on 4 vCPUs, summing to 4.4 min.", "r²SCAN single point (12 atoms, 243 k-points, light settings): 3 s on one H100 GPU.", "r²SCAN single point, 2 runs (24 atoms, spin-polarised, light settings): 15 s (100 k-points) and 20 s (98 k-points) on 16 vCPUs.", "r²SCAN relaxation (12 atoms, 196 k-points, 5 steps): 24 s on 4 vCPUs (Intel Xeon 6975P-C).", "r²SCAN single point with band energies (12 atoms, 256 k-points, bands at 126 k-points): 28 s on 4 vCPUs (Intel Xeon 6975P-C).", "r²SCAN single point with density of states (12 atoms, 150 k-points, 1,200-point k-mesh for the density of states): 16 s on 4 vCPUs (Intel Xeon 6975P-C).", "r²SCAN+SOC single point with density of states (12 atoms, 150 k-points, 1,200-point k-mesh for the density of states): 4 s on one H100 GPU.", "Together these used 32 vCPU-minutes and 6 s of an H100."]}}